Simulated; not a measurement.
{"material": "amorphous Si₄₅As₆Se₄₉", "nominal_atomic_percent": {"As": 6.0, "Se": 49.0, "Si": 45.0}, "how_its_cells_were_made": "A learned potential (a NEP) cooled 6 melts of about 100 atoms (starting temperature 1200 K) at 0.7 K/ps, under 0.3 GPa, and another, PET-MAD, annealed them. VASP, in r²SCAN+rVV10 without spin, then relaxed each glass's atoms and volume at 0 K. The melts were cooled under a load, which was chosen to bring six trial glasses near their measured densities. So fast a quench leaves more disorder than a real glass has, and the composition may really crystallise or unmix.", "cell": "Number 2 of 6. One cell's values scatter about the glass's.", "atoms_in_the_cell": {"As": 6, "Se": 49, "Si": 45}, "structure": {"method": "A learned potential's quench, last relaxed in r²SCAN+rVV10 by our DFT code.", "cubic_cell_side_angstrom": 13.969, "positions_angstrom": {"As": [[7.8, 13.08, 11.65], [10.08, 2.79, 1.76], [7.18, 5.19, 9.14], [1.95, 11.09, 5.12], [4.48, 11.85, 13.6], [8.18, 11.74, 4.93]], "Se": [[2.58, 4.83, 11.98], [4.57, 6.89, 0.61], [10.56, 9.27, 10.74], [2.31, 0.95, 12.39], [4.58, 12.51, 3.21], [13.52, 6.5, 13.26], [13.1, 7.99, 5.15], [8.01, 10.95, 12.87], [7.14, 3.65, 13.59], [3.9, 7.51, 11.07], [13.37, 7.57, 8.94], [10.04, 4.13, 12.15], [13.6, 12.49, 10.69], [12.69, 11.55, 4.0], [4.83, 2.48, 9.75], [9.9, 10.37, 2.19], [4.53, 12.54, 10.13], [12.08, 13.01, 7.41], [1.32, 1.51, 8.68], [1.13, 9.15, 1.88], [6.29, 9.66, 2.0], [0.37, 12.65, 0.41], [10.68, 12.58, 13.37], [3.67, 2.83, 6.45], [6.76, 1.24, 4.72], [2.12, 5.25, 8.8], [2.83, 8.0, 4.54], [10.23, 8.98, 7.27], [7.58, 7.12, 12.13], [1.38, 9.69, 12.34], [1.54, 13.47, 5.68], [9.51, 4.62, 8.45], [12.18, 1.06, 4.48], [2.84, 10.36, 8.55], [5.02, 12.93, 6.78], [5.47, 9.34, 6.05], [1.35, 2.22, 1.8], [6.27, 5.8, 6.95], [12.11, 9.84, 13.57], [10.81, 5.34, 4.12], [9.68, 6.77, 1.11], [4.65, 1.38, 1.46], [8.23, 7.98, 4.65], [7.16, 4.98, 3.25], [0.37, 4.29, 4.88], [10.53, 1.05, 10.13], [3.95, 4.38, 3.6], [12.69, 4.11, 9.4], [7.68, 11.04, 8.97]], "Si": [[3.61, 4.83, 0.07], [1.24, 3.01, 12.2], [0.57, 8.0, 6.98], [5.23, 8.39, 9.45], [6.0, 11.9, 1.46], [7.78, 3.33, 1.81], [13.28, 13.24, 5.43], [10.63, 3.39, 10.05], [5.75, 10.57, 10.16], [13.72, 11.22, 12.73], [4.73, 7.52, 7.34], [2.92, 3.15, 8.56], [3.89, 10.92, 6.57], [8.9, 9.11, 9.15], [5.44, 13.42, 12.06], [13.11, 11.26, 8.39], [7.36, 7.46, 9.86], [0.03, 2.44, 10.27], [8.91, 0.15, 13.48], [0.81, 7.66, 3.6], [7.8, 13.47, 1.5], [4.99, 2.94, 13.77], [5.46, 7.89, 12.69], [11.85, 9.29, 8.87], [12.23, 13.53, 0.81], [2.37, 4.32, 2.0], [6.74, 1.35, 2.43], [4.42, 1.64, 11.87], [8.06, 9.9, 3.42], [8.96, 6.36, 3.25], [10.15, 2.21, 13.43], [2.58, 6.64, 6.67], [13.91, 3.03, 0.18], [12.34, 1.43, 13.47], [1.01, 10.28, 7.18], [2.6, 4.59, 5.45], [13.14, 5.07, 1.06], [10.94, 4.99, 1.85], [0.58, 5.47, 2.89], [5.85, 10.23, 12.52], [0.05, 8.62, 13.93], [6.14, 12.98, 4.79], [12.58, 0.76, 11.17], [9.33, 12.49, 2.97], [11.54, 13.32, 3.09]]}}, "density": {"method": "The volume that VASP's r²SCAN+rVV10 gave after the learned potential's quench.", "known_error": "It was about 4% under the measured density in 32 chalcogenide glasses and films.", "g_per_cm3": 3.4}, "thermal_conductivity": {"method": "Calculated by the harmonic theory of Allen and Feldman, in r²SCAN+rVV10 without spin, by our plane-wave PAW DFT code. That relaxed the cell's atoms again at its volume, to 0.003 eV/Å, and found its force constants by perturbation theory, at 300 eV and Γ. They were interpolated to 4×4×4 wavevectors, with the long-ranged forces of the Born charges. A mode's diffusivity sums its couplings to the others by the heat flux, and we gave that sum's delta function a Gaussian's standard deviation of 0.59 meV, which is four spacings of the lower half of the modes. The modes have Bose–Einstein statistics, and the structure is frozen at every temperature. Anharmonicity, the long free paths of sound waves, any electrons' heat and a film's interfaces are left out.", "known_error": "It usually reads low, and it failed its check on changes. For about 35 chalcogenide glasses and films at room temperature, it gave a median of about 0.75 of the measured value, and 0.6 to 1.15 for eight in ten. Most bulk selenides read about 0.7, as did Ge₂Sb₂Te₅, the best-measured film, while one laboratory's films and two Te-rich glasses mostly read high. It followed the changes among bulk Ge–Ga–Se glasses, but among like tellurides it did worse than assuming none. Other temperatures are unchecked, and many such glasses soften or crystallise below 600 K.", "at_300_k_w_per_m_k": 0.209, "along_x_y_and_z_at_300_k_w_per_m_k": [0.212, 0.21, 0.205], "by_temperature_w_per_m_k": {"100 K": 0.163, "150 K": 0.184, "200 K": 0.197, "250 K": 0.204, "300 K": 0.209, "400 K": 0.214, "500 K": 0.217, "600 K": 0.218}}, "dielectric_response": {"method": "Perturbation theory in r²SCAN+rVV10 by our DFT code, on one shifted k-point, with the ions' part from the harmonic modes at Γ. One soft mode can dominate that part in a cell.", "known_error": "These weren't checked against measurements, and defect levels in a quenched cell's gap can inflate them. In 99 chalcogenide cells the electronic constant was a median 6% above that of a method in VASP, and the static one 9%.", "electronic_dielectric_constant": 6.64, "static_dielectric_constant": 8.74, "mean_born_charges_e": {"As": -0.14, "Se": -1.33, "Si": 1.47}}, "run_times": ["r²SCAN+rVV10 relaxation, perturbation theory with a field and Allen–Feldman sums in our DFT code (100 atoms): 683 s on 16 vCPUs (AMD EPYC)."]}